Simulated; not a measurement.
{"formula": "MgNb3Co8", "space_group": "P3m1", "property": "plasma frequency and Fermi velocity", "method": {"name": "r²SCAN", "program": "The DFT code and BoltzTraP2 26.3.1", "known_error": "In our tests on 28 metals, its plasma frequencies missed the measured ones by 13% in the median and were mostly too high, most of all in the magnets Fe and FeSn, at 1.7 and 2.6 times the measured."}, "notes": ["BoltzTraP2 interpolated the bands from 173 irreducible k-points. The sums over the Fermi surface are at 300 K, without spin–orbit coupling. The plasma frequency is Drude's, unscreened. All electrons are taken to have one mean free path λ, which isn't calculated. Correlations that make electrons heavier are left out.", "These are the figures of the magnetic order that is given, and can change much with that order.", "The remaining notes are on the crystal's structure and ground state.", "r²SCAN puts the magnetic metals Cr, Fe and Co too low in energy beside many of their compounds, so one that has been made can seem unstable, most of all where that element is among its competing phases.", "r²SCAN can give a metal moments that are too large, or that the real one lacks, and can choose the wrong order."], "structure": {"cell": {"a": 4.788, "c": 7.867}, "sites": [["Mg", "1a", 0, 0, 0], ["Nb", "1a", 0, 0, 0.3796], ["Nb", "1b", "1/3", "2/3", 0.4979], ["Nb", "1b", "1/3", "2/3", 0.8707], ["Co", "1c", "2/3", "1/3", 0.4377], ["Co", "1c", "2/3", "1/3", 0.9386], ["Co", "3d", 0.4973, 0.5027, 0.1871], ["Co", "3d", 0.8359, 0.1641, 0.6891]], "relaxed_in": "r²SCAN", "starting_structure": "a calculated one from the Alexandria database"}, "values": {"plasma_frequency_eV": 2.56, "rms_fermi_velocity_1e5_m_per_s": 1.86, "resistivity_times_mean_free_path_1e-16_ohm_m2": 15.6, "lowest_plasma_frequency_eV": 2.28, "highest_plasma_frequency_eV": 2.69, "resistivity_times_mean_free_path_along_best_axis_1e-16_ohm_m2": 14.8, "resistivity_times_mean_free_path_along_worst_axis_1e-16_ohm_m2": 17.4, "spin_polarisation_of_current_percent": 14}, "ground_state": {"method": "r²SCAN", "program": "dft", "energy_above_hull_meV_per_atom": 18, "magnetic_order": "ferromagnetic"}, "notes_on_the_results": {"notes": ["The plasma frequency is 2.69 eV in the ab plane and 2.28 along c, with a root mean square of 2.56.", "The resistivity times λ is 14.8 × 10⁻¹⁶ Ω m² in the ab plane and 17.4 along c, with a harmonic mean of 15.6.", "The mean plasma frequency is 1.93 eV for the majority spin and 1.68 eV for the minority spin, which add in squares. In these sums the two spins have 0.24 and 0.70 states per eV and atom, with root-mean-square velocities of 2.76 and 1.42 × 10⁵ m/s. With one relaxation time, the current's spin polarisation is 14%, in favour of the majority spin."]}, "run_times": {"this_property": ["r²SCAN single point with band energies, 3 runs (12 atoms, 864 k-points, spin-polarised): from 28 s (bands at 69 k-points) to 62 s (bands at 320 k-points) on 16 vCPUs (AMD EPYC), summing to 2.2 min.", "BoltzTraP2, band interpolation and Boltzmann transport, 2 runs (12 atoms, 20 bands): 7 s (69 irreducible k-points) and 7 s (173 irreducible k-points) on 4 vCPUs (AMD EPYC).", "Together these used 36 vCPU-minutes."]}}